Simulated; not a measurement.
{"formula": "MgNiSnO(PO4)2", "space_group": "Pnma", "property": "Mössbauer parameters", "of": {"nucleus": "119Sn"}, "method": {"name": "r²SCAN", "program": "dft", "known_error": "In our tests its isomer shifts missed 27 measured ones by 0.12 mm/s on average, and its splittings were typically a quarter off, and too large for tin(II)."}, "notes": ["The parameters are for atoms at rest. Velocities are for the γ ray of 23.87 keV. They are calculated without the U, on the structure and in the magnetic order that r²SCAN+U gave. The splitting has the sign of eQVzz, for the excited level's tabulated quadrupole moment Q of −132 mb (Stone, IAEA, INDC(NDS)-0833, 2021).", "The hyperfine field rests on the calculated magnetic order, leaves out its orbital and dipolar parts, and isn't given as a value. At Sb in Pd₂MnSb it was 15% too large (Phys. Rev. C 13, OSTI 7362589).", "The isomer shift is against CaSnO₃ or SnO₂, from the density at the nucleus by a straight line that is fitted to the measured shifts of 27 sites. How well it ranks similar crystals hasn't been tested.", "Spin–orbit coupling is left out, which can move the gradients at and beside Sn. In our tests it moved some heavy elements' by next to nothing, and Bi's in Bi₂Se₃ by over half.", "The gradients are those of the magnetic state, whose order, uneven filling of the orbitals or slight distortion can give a site a gradient or an asymmetry that the structure's symmetry forbids.", "Where the asymmetry is near 1, the signs and Vzz's axis say little.", "The remaining notes are on the crystal's structure and ground state.", "In our tests on oxides of divalent Mn or Ni, the gap in r²SCAN with a U was mostly too narrow, by up to 1.8 eV.", "r²SCAN+U can choose the wrong magnetic order, or give one to a crystal that really has none."], "caution": "The crystal's structure or ground state is in some doubt; see the notes after the results.", "values": {"sites": {"Sn": {"isomer_shift_mm_per_s": -0.01, "quadrupole_splitting_mm_per_s": 1.02, "Vzz_1e21_V_per_m2": -10.7, "asymmetry": 0.96, "Vzz_axis": "towards a neighbouring O", "contact_hyperfine_field_T": null}}}, "structure": {"cell": {"a": 14.292, "b": 6.359, "c": 7.527}, "sites": [["Mg", "4c", 0.1855, 0.25, 0.0371], ["Ni", "4a", 0, 0, 0], ["Sn", "4c", 0.1183, 0.25, 0.6412], ["P", "4c", 0.3102, 0.25, 0.6257], ["P", "4c", 0.428, 0.25, 0.145], ["O", "4c", 0.0654, 0.25, 0.8822], ["O", "4c", 0.2339, 0.25, 0.4767], ["O", "4c", 0.2503, 0.25, 0.7989], ["O", "4c", 0.4769, 0.25, 0.3247], ["O", "4c", 0.4989, 0.25, 0.9935], ["O", "8d", 0.133, 0.5454, 0.1138], ["O", "8d", 0.1392, 0.5636, 0.6248]], "relaxed_in": "r²SCAN+U (U = 2.4 eV on Ni)", "starting_structure": "a calculated one from the Materials Project"}, "ground_state": {"method": "r²SCAN+U", "program": "dft", "energy_above_hull_meV_per_atom": 73, "magnetic_order": "ferromagnetic", "kind_of_order_is_decided_in_this_method": false}, "notes_on_the_results": {"notes": ["At Sn the calculation gives a contact hyperfine field of +2.7 T, counted as positive along the crystal's net spin moment.", "By Löwdin's projections, Sn's valence shell holds 0.78 s and 1.41 p electrons, of which the p orbital along the axis of Vzz holds 0.47 electrons, and the two across it 0.47 each on average. These counts move charge from anions to cations, so they compare only between sites with like neighbours, and to about 0.03 electron. In our tests an imbalance of under 0.2 electron followed the gradient poorly. In a few test crystals an s electron was worth about +3.6 mm/s of shift, and a p electron −0.4.", "The remaining notes are on the crystal's structure and ground state.", "The magnetic order is undecided, since the lowest states are too close to rank with confidence."]}, "run_times": {"this_property": ["r²SCAN single point, 2 runs (56 atoms, spin-polarised): 27 s (18 k-points) and 28 s (60 k-points) on 16 vCPUs.", "r²SCAN single point with electric field gradients (56 atoms, 60 k-points, spin-polarised): 3.5 min on 16 vCPUs (Intel Xeon).", "r²SCAN single point (56 atoms, 60 k-points, spin-polarised): 4.2 min on 16 vCPUs (Intel Xeon).", "Together these used 2.3 vCPU-hours."]}}